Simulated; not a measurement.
{"subject": "Diffusion of one Pd adatom at a close-packed step of Cu(100)", "series": ["Adatoms at a close-packed step of Cu(100), in which the adatom changes", "Pd adatoms at a close-packed step of metals' fcc (100) faces, in which the substrate's metal changes"], "substrate": "The cell has Cu₈₀ and one adatom, in 10.07 × 11.54 Å at 84°, and is 22.9 Å high. It was cut from the fcc crystal (a = 3.561 Å in r²SCAN+rVV10), with close-packed rows along x, and its lowest 40 atoms are held. The slab is the vicinal (9 1 1) face, whose straight steps have no kinks and lie only four or five rows apart. The clean slab was relaxed in each semilocal method, also from one random shake, which found nothing lower by over 0.02 eV. No other reconstruction was tried, whatever the real face does.", "method": {"r²SCAN+rVV10": "Plane-wave PAW in the DFT code, with a cutoff of 450 eV (the middle of a smooth one), 3 × 3 k-points centred on Γ, Gaussian smearing of 0.15 eV extrapolated to zero, and a dipole correction. Sites and saddles were run without spin, unless a test of each found a lower magnetic state. Each site and saddle is converged to 0.03 eV/Å on DFT's own forces, and each saddle's DFT curvature along its path is negative or nearly zero, unless a doubt says otherwise. Forces had an SCF tolerance of 1e-6 eV an atom, which is looser than the default. Each energy had the default, and the program's search for lower electronic states.", "PBEsol": "Converged in the same way at its own lattice constant (+0.1%), with a cutoff of 420 eV. Its points began at r²SCAN+rVV10's, and it had no search of its own for other sites or paths.", "RPBE": "Converged in the same way at its own lattice constant (+3.2%), with a cutoff of 420 eV. Its points began at r²SCAN+rVV10's, and it had no search of its own for other sites or paths.", "search": "The learned potential PET-MAD-S v1.6.0, corrected to this case's 19 r²SCAN+rVV10 points, proposed the structures. From 19 unlike places it found 4 sites and traced 6 paths between sites, and 1 exchange with one surface atom, of which DFT followed the lowest if it came within about 0.6 eV of the hops. Every energy here is DFT's, but which sites a saddle joins, and the stability of each point in other directions, rest on that corrected potential.", "left_out": "The energies have no zero-point or thermal part, and no spin–orbit coupling. The cell is neutral, and the surface has no defects but those named."}, "known_errors": ["Against 5 measured barriers along steps, r²SCAN+rVV10's median error is 35% (0.27 eV), and against 10 measured Ehrlich–Schwoebel barriers it is 0.15 eV (120% of their mean size), with 0.68 eV the worst. PBEsol's are 39% and 136%, and RPBE's 30% and 98%. Always guessing the median measured value would err by 18% and 0.05 eV (44%), so both miss our marks. It was noticed afterwards that one measured descent probably counts from a trap at the step's brink. Counted so, r²SCAN+rVV10's median error falls to 0.10 eV (85%), which still misses. Real steps have kinks, at which descent can be easier. On flat faces, mostly of metals, r²SCAN+rVV10's barriers have a median error of 26% against 87 measurements, which misses our mark of 20%.", "Against 26 measured adsorption energies of metal atoms, nearly all on metals, r²SCAN+rVV10's median error is 26% (0.53 eV; always guessing the measured median gives 15%), and it binds too strongly in 21. That misses our mark of 10%.", "A harder search from other starts, begun on another potential, was made for 7 random cases of this sort (1 slower one had not ended, and may do worse). It changed none of 27 barriers by over 0.03 eV, and 1 more had a value in only one of the searches. Rearranged structures are only met by chance, and it met one over 0.1 eV below the usual search's lowest in none of those cases.", "In 4 random cases at steps, one more layer with a finer k-mesh and more vacuum changed barriers by a mean of 0.02 eV (4% of their mean size) and at most 0.05 eV, and adsorption energies by a mean of 0.01 eV (1% or less of their mean size) and at most 0.01 eV. It changed one case's Ehrlich–Schwoebel barriers by more, from +0.09 to -0.06 eV by a hop, and from -0.07 to -0.16 by exchange. Wider terraces weren't tried. "], "meanings": "An adsorption energy is from the clean slab and the free atom, and is negative where the atom binds. The terrace's hop runs along the step, between the first and second rows behind the edge's own. A barrier for descending counts from the lowest site at the brink, or from the terrace's if the brink has none. An Ehrlich–Schwoebel barrier is the descent's saddle less that of the terrace's hop. In an exchange the adatom takes the place of an atom of the edge, and pushes it out to the step's foot. Exchange on the terrace and along the foot isn't covered, though on some (100) faces it is the terrace's easier move.", "energies_eV": {"barrier for hopping on the terrace": {"r²SCAN+rVV10": 0.74, "PBEsol": 0.76, "RPBE": 0.643}, "barrier for hopping along the step's foot": {"r²SCAN+rVV10": 0.389, "PBEsol": 0.396, "RPBE": 0.324}, "barrier for descending by a hop": {"r²SCAN+rVV10": 1.221, "PBEsol": 1.245, "RPBE": 0.988}, "Ehrlich–Schwoebel barrier, by a hop": {"r²SCAN+rVV10": 0.479, "PBEsol": 0.471, "RPBE": 0.324}, "barrier for descending by exchange": {"r²SCAN+rVV10": 0.65, "PBEsol": 0.662, "RPBE": 0.61}, "Ehrlich–Schwoebel barrier, by exchange": {"r²SCAN+rVV10": -0.092, "PBEsol": -0.112, "RPBE": -0.054}, "energy at the step's foot, from the terrace": {"r²SCAN+rVV10": -0.512, "PBEsol": -0.504, "RPBE": -0.345}, "adsorption energy at the step's foot": {"r²SCAN+rVV10": -4.473, "PBEsol": -4.405, "RPBE": -3.207}}, "agreement_between_methods": ["The barrier for hopping along the step's foot spans 0.072 eV among these 3 methods, or 19% of their mean size.", "The adsorption energy at the step's foot spans 1.266 eV among these 3 methods, or 31% of their mean size.", "Of descent by a hop and descent by exchange, descent by exchange is lower in r²SCAN+rVV10, PBEsol and RPBE.", "They agree on the sign of each energy that more than one of them gives."], "rates_per_second": {"about": "At 25, 100, 250 and 400 °C, for crossing one copy of that saddle from the site that its barrier counts from, by transition-state theory with no tunnelling or recrossing. Every method takes r²SCAN+rVV10's prefactors, which treat the adatom alone, on a held slab, as a quantum harmonic oscillator. The prefactors haven't been checked against measurements, and an error of 0.1 eV in a barrier changes a rate 49-fold at 25 °C and 5.6-fold at 400 °C.", "hopping on the terrace": {"prefactor": "3.1e12, 3.1e12, 3.0e12, 3.0e12 (from vibrations of 3.2, 3.2 and 4.7 THz at the site, and 3.2 and 5.0 THz across the saddle)", "r²SCAN+rVV10": "9.5e-1, 3.1e2, 2.3e5, 8.8e6", "PBEsol": "4.4e-1, 1.7e2, 1.5e5, 6.2e6", "RPBE": "4.1e1, 6.3e3, 1.9e6, 4.7e7", "fastest_over_slowest": "95, 38, 13, 7.5"}, "hopping along the step's foot": {"prefactor": "3.1e12, 3.0e12, 3.0e12, 3.0e12 (from vibrations of 2.9, 3.7 and 4.5 THz at the site, and 3.3 and 4.8 THz across the saddle)", "r²SCAN+rVV10": "8.1e5, 1.7e7, 5.4e8, 3.7e9", "PBEsol": "6.2e5, 1.4e7, 4.6e8, 3.3e9", "RPBE": "1.0e7, 1.3e8, 2.3e9, 1.1e10", "fastest_over_slowest": "16, 9.4, 4.9, 3.5"}, "descending by a hop": {"prefactor": "3.3e12, 3.3e12, 3.3e12, 3.3e12 (from vibrations of 3.2, 3.2 and 4.7 THz at the site, and 3.1 and 4.8 THz across the saddle)", "r²SCAN+rVV10": "7.6e-9, 1.1e-4, 5.7e0, 2.4e3", "PBEsol": "3.0e-9, 5.1e-5, 3.4e0, 1.6e3", "RPBE": "6.6e-5, 1.5e-1, 1.0e3, 1.3e5", "fastest_over_slowest": "2.2e4, 3.0e3, 3.0e2, 84"}, "descending by exchange": {"prefactor": "3.1e12, 3.1e12, 3.0e12, 3.0e12 (assumed to be that for hopping on the terrace, so these rates may be tenfold off or more)", "r²SCAN+rVV10": "3.2e1, 5.1e3, 1.7e6, 4.1e7", "PBEsol": "2.0e1, 3.5e3, 1.3e6, 3.4e7", "RPBE": "1.5e2, 1.8e4, 4.0e6, 8.2e7", "fastest_over_slowest": "7.6, 5, 3.2, 2.5"}}, "sites_and_saddles_in_r²SCAN+rVV10": {"terrace site": {"nearest_neighbours_A": "4 Cu at 2.47", "distance_beyond_the_edge's_row_A": -3.73, "height_over_the_edge's_row_A": 1.74, "most_displaced_atom_of_the_slab": "Cu, by 0.06 Å", "adatom's_Bader_charge_e": -0.28, "adatom's_Hirshfeld_moment_muB": 0.0, "change_in_the_work_function_eV": -0.12, "atoms_around_the_adatom_A": "Pd 0.00 0.00 0.00; Cu 1.30 1.52 -1.45; Cu -1.29 1.52 -1.45; Cu 1.29 -1.03 -1.84; Cu -1.29 -1.02 -1.84; Cu 0.00 0.52 -3.37"}, "saddle on the terrace": {"energy_over_the_terrace_site_eV": 0.74, "nearest_neighbours_A": "2 Cu at 2.36", "distance_beyond_the_edge's_row_A": -3.71, "height_over_the_edge's_row_A": 1.9, "most_displaced_atom_of_the_slab": "Cu, by 0.15 Å", "adatom's_Bader_charge_e": -0.21, "adatom's_Hirshfeld_moment_muB": 0.0, "change_in_the_work_function_eV": -0.13, "adatom's_rough_share_of_the_motion_along_the_path": 0.92, "atoms_around_the_adatom_A": "Pd 0.00 0.00 0.00; Cu 0.00 1.61 -1.72; Cu 0.00 -1.05 -2.12; Cu 2.48 1.47 -1.57; Cu -2.48 1.48 -1.57; Cu -2.48 -0.97 -1.95; Cu 2.48 -0.98 -1.95; Cu 1.27 0.54 -3.55; Cu -1.27 0.54 -3.55"}, "site at the brink": {"energy_over_the_terrace_site_eV": -0.002, "nearest_neighbours_A": "4 Cu at 2.47", "distance_beyond_the_edge's_row_A": -1.21, "height_over_the_edge's_row_A": 1.71, "most_displaced_atom_of_the_slab": "Cu, by 0.06 Å", "adatom's_Bader_charge_e": -0.28, "adatom's_Hirshfeld_moment_muB": 0.0, "change_in_the_work_function_eV": -0.13, "atoms_around_the_adatom_A": "Pd 0.00 0.00 0.00; Cu 1.30 -1.05 -1.82; Cu 1.29 1.49 -1.48; Cu -1.30 -1.05 -1.82; Cu -1.29 1.49 -1.48; Cu 0.00 0.51 -3.34"}, "saddle of the descent by a hop": {"energy_over_the_terrace_site_eV": 1.219, "nearest_neighbours_A": "2 Cu at 2.36", "distance_beyond_the_edge's_row_A": 0.64, "height_over_the_edge's_row_A": 1.81, "most_displaced_atom_of_the_slab": "Cu, by 0.09 Å", "adatom's_Bader_charge_e": -0.17, "adatom's_Hirshfeld_moment_muB": 0.0, "change_in_the_work_function_eV": -0.16, "adatom's_rough_share_of_the_motion_along_the_path": 0.94, "atoms_around_the_adatom_A": "Pd 0.00 0.00 0.00; Cu 1.34 -0.36 -1.91; Cu -1.34 -0.36 -1.91; Cu 0.00 1.25 -3.23; Cu -1.26 -2.81 -2.20; Cu 1.26 -2.81 -2.20; Cu 0.00 -1.28 -3.74"}, "saddle of the descent by exchange": {"energy_over_the_terrace_site_eV": 0.648, "nearest_neighbours_A": "1 Cu at 2.37, 1 Cu at 2.41, 1 Cu at 2.44, 1 Cu at 2.62, 1 Cu at 2.83", "distance_beyond_the_edge's_row_A": -0.84, "height_over_the_edge's_row_A": 1.21, "most_displaced_atom_of_the_slab": "Cu, by 1.22 Å, with its neighbours 1 Cu at 2.30, 1 Cu at 2.34, 1 Pd at 2.41, 1 Cu at 2.60 Å", "adatom's_Bader_charge_e": -0.31, "adatom's_Hirshfeld_moment_muB": 0.0, "change_in_the_work_function_eV": -0.05, "adatom's_rough_share_of_the_motion_along_the_path": 0.45, "atoms_around_the_adatom_A": "Pd 0.00 0.00 0.00; Cu -0.83 -1.68 -1.45; Cu -0.76 2.18 -0.70; Cu 1.89 1.15 -1.04; Cu 1.76 -1.42 -1.33; Cu 0.49 0.09 -2.78; Cu -3.10 1.08 -1.04; Cu -1.94 0.07 -2.89; Cu 0.60 2.60 -2.56; Cu -3.28 -1.43 -1.40; Cu 0.54 -2.41 -3.31; Cu -2.00 2.61 -2.60"}, "site at the step's foot": {"energy_over_the_terrace_site_eV": -0.512, "nearest_neighbours_A": "2 Cu at 2.49, 2 Cu at 2.53, 1 Cu at 2.54", "distance_beyond_the_edge's_row_A": 2.54, "height_over_the_edge's_row_A": 0.08, "most_displaced_atom_of_the_slab": "Cu, by 0.06 Å", "adatom's_Bader_charge_e": -0.29, "adatom's_Hirshfeld_moment_muB": 0.0, "change_in_the_work_function_eV": -0.04, "atoms_around_the_adatom_A": "Pd 0.00 0.00 0.00; Cu -1.30 -0.93 -1.92; Cu 1.30 -0.93 -1.92; Cu -1.28 1.57 -1.51; Cu 1.28 1.57 -1.51; Cu 0.00 -2.49 -0.45; Cu 0.00 0.57 -3.47; Cu 2.51 -2.48 -0.45; Cu -2.51 -2.48 -0.45"}, "saddle along the step's foot": {"energy_over_the_terrace_site_eV": -0.123, "nearest_neighbours_A": "1 Cu at 2.38, 1 Cu at 2.53, 1 Cu at 2.56, 1 Cu at 2.57", "distance_beyond_the_edge's_row_A": 2.28, "height_over_the_edge's_row_A": 0.34, "most_displaced_atom_of_the_slab": "Cu, by 0.21 Å", "adatom's_Bader_charge_e": -0.26, "adatom's_Hirshfeld_moment_muB": 0.0, "change_in_the_work_function_eV": -0.04, "adatom's_rough_share_of_the_motion_along_the_path": 0.85, "atoms_around_the_adatom_A": "Pd 0.00 0.00 0.00; Cu -0.01 -0.67 -2.29; Cu 0.00 1.83 -1.74; Cu 1.24 -2.14 -0.65; Cu -1.25 -2.15 -0.65; Cu 2.50 -0.58 -2.05; Cu -2.51 -0.58 -2.05; Cu 2.50 1.87 -1.73; Cu -2.51 1.87 -1.73; Cu 1.27 0.88 -3.71; Cu -1.28 0.88 -3.71; Cu -0.01 -3.15 -2.54"}}, "clean_surface": {"work_function_eV": {"r²SCAN+rVV10": 4.56, "PBEsol": 4.6, "RPBE": 4.28}}, "free_atom": {"moment_muB": {"r²SCAN+rVV10": 0.0, "PBEsol": 0.0, "RPBE": 0.0}}, "run_times": ["r²SCAN+rVV10 relaxation of a bulk metal in the DFT code (1 atoms): 8 s on 8 vCPUs (AMD EPYC).", "r²SCAN+rVV10 relaxation of a clean slab (80 atoms): 394 s on 16 vCPUs (AMD EPYC).", "search for sites and paths on the learned potential PET-MAD-S v1.6.0 (81 atoms): 336 s on 8 vCPUs (AMD EPYC).", "r²SCAN+rVV10 single points that steer the search in the DFT code, 4 runs (81 atoms): 187 to 494 s each on 16 vCPUs (AMD EPYC, Intel Xeon).", "search for sites and paths on the learned potential PET-MAD-S v1.6.0, corrected to the DFT points so far, 2 runs (81 atoms): 406 to 407 s each on 8 vCPUs (AMD EPYC).", "r²SCAN+rVV10 points that settle a minimum, and its search for lower states, in the DFT code, 3 runs (81 atoms): 442 to 644 s each on 16 vCPUs (AMD EPYC, Intel Xeon).", "r²SCAN+rVV10 points that settle a saddle, and its search for lower states, in the DFT code, 4 runs (81 atoms): 479 to 1,235 s each on 16 vCPUs (AMD EPYC, Intel Xeon).", "r²SCAN+rVV10 single point of a clean slab, with the search for lower states, in the DFT code (80 atoms): 399 s on 16 vCPUs (AMD EPYC).", "r²SCAN+rVV10 states of a free atom in the DFT code (1 atoms): 108 s on 8 vCPUs (AMD EPYC).", "r²SCAN+rVV10 single points for the adatom's vibrations in the DFT code, 6 runs (81 atoms): 318 to 691 s each on 16 vCPUs (AMD EPYC, AMD EPYC 9755, Intel Xeon).", "PBEsol relaxation of a bulk metal in the DFT code (1 atoms): 7 s on 8 vCPUs (AMD EPYC).", "PBEsol relaxation of a clean slab, 2 runs (80 atoms): 33 to 232 s each on 16 vCPUs (AMD EPYC).", "PBEsol single point of a clean slab, with the search for lower states, in the DFT code (80 atoms): 256 s on 16 vCPUs (AMD EPYC).", "PBEsol states of a free atom in the DFT code (1 atoms): 14 s on 8 vCPUs (AMD EPYC).", "PBEsol points that settle a minimum, and its search for lower states, in the DFT code, 3 runs (81 atoms): 247 to 499 s each on 16 vCPUs (AMD EPYC, Intel Xeon).", "PBEsol points that settle a saddle, and its search for lower states, in the DFT code, 4 runs (81 atoms): 326 to 803 s each on 16 vCPUs (AMD EPYC, Intel Xeon).", "RPBE relaxation of a bulk metal in the DFT code (1 atoms): 6 s on 8 vCPUs (AMD EPYC).", "RPBE relaxation of a clean slab, 2 runs (80 atoms): 34 to 230 s each on 16 vCPUs (AMD EPYC).", "RPBE single point of a clean slab, with the search for lower states, in the DFT code (80 atoms): 323 s on 16 vCPUs (AMD EPYC).", "RPBE states of a free atom in the DFT code (1 atoms): 18 s on 8 vCPUs (AMD EPYC).", "RPBE points that settle a minimum, and its search for lower states, in the DFT code, 3 runs (81 atoms): 322 to 552 s each on 16 vCPUs (AMD EPYC, Intel Xeon).", "RPBE points that settle a saddle, and its search for lower states, in the DFT code, 4 runs (81 atoms): 348 to 1,137 s each on 16 vCPUs (AMD EPYC, Intel Xeon)."]}